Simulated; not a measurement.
{"formula": "Co2Ta9S6", "space_group": "P-62m", "property": "lattice thermal conductivity", "of": {"temperature_K": 300}, "method": {"name": "harmonic phonons by finite displacements in r²SCAN", "program": "Our DFT code for the forces and phonopy 4.13 for the interpolation, with our own scripts for the force constants and sums", "known_error": "In our tests of r²SCAN, 11 of 136 crystals with a measured structure had an imaginary mode, and in 7 crystals whose lowest mode was at 20i to 73i cm⁻¹, VASP's lay within 9 cm⁻¹ of it."}, "notes": ["Its magnetic state has less symmetry than its space group, as has any distortion that comes with it, which can split modes, and where it makes two kinds of one named point, the softer is listed.", "The electrons are smeared by 0.15 eV, which weakens any anomaly that comes from the Fermi surface.", "The k-points can move a metal's low modes far: in our tests a denser mesh raised one by half in one metal, and made a large imaginary one real in another.", "The spectrum is that of this magnetic state, and weak moments that the real metal lacks could hide an instability.", "The values leave out spin–orbit coupling.", "The remaining notes are on the crystal's structure and ground state.", "A measured crystal that otherwise matches it is reported with a distortion to a lower symmetry, which the calculated one lacks.", "r²SCAN can give a metal moments that are too large, or that the real one lacks, and can choose the wrong order."], "caution": "Some of these results are doubtful; see the notes after them.", "values": {"conductivity_W_per_m_K": null}, "structure": {"cell": {"a": 10.224, "c": 3.346}, "sites": [["Co", "2c", "1/3", "2/3", 0], ["Ta", "3f", 0.4556, 0, 0], ["Ta", "6k", 0.2002, 0.737, 0.5], ["S", "3f", 0.7037, 0, 0], ["S", "3g", 0.2728, 0, 0.5]], "relaxed_in": "r²SCAN", "starting_structure": "a calculated one from the Materials Project"}, "ground_state": {"method": "r²SCAN", "program": "our DFT code", "energy_above_hull_meV_per_atom": 0, "magnetic_order": "antiferromagnetic"}, "notes_on_the_results": {"notes": ["No conductivity was calculated, since the Boltzmann equation needs every phonon to be real.", "There are imaginary modes at 1 of the 6 wavevectors that were calculated. The lowest calculated mode is 12i cm⁻¹ at A. It has 68% of its kinetic energy on Ta and 28% on Co. Co moves furthest. So in r²SCAN the crystal would distort at 0 K, but that functional can invent such a mode in a magnetic metal. In our test it gave a stable ferromagnet (hcp Co) a mode of about 250i cm⁻¹ in two codes, where PBEsol has a real one at 266 cm⁻¹.", "The remaining notes are on the crystal's structure and ground state.", "In its magnetic order, a distortion shifts atoms by up to 0.01 Å, which is averaged out in the structure that is given."]}, "run_times": {"this_property": ["Our DFT code, r²SCAN single point, 145 runs (spin-polarised): from 2.2 min (34 atoms, 80 k-points) to 68 min (68 atoms, 40 k-points) on 16 vCPUs, summing to 58 h.", "Our DFT code, r²SCAN single point, 14 runs (68 atoms, 80 k-points, spin-polarised): 19 to 48 min each on 32 vCPUs, summing to 7.7 h.", "phonopy, phonon spectrum and thermal properties from given force constants (17 atoms): 1 s on 4 vCPUs (Intel Xeon).", "phonopy, phonon density of states from given force constants (17 atoms): 1 s on 4 vCPUs (Intel Xeon).", "Together these used 1173 vCPU-hours."]}}